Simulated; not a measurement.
{"material": "amorphous As₂₃Te₄₁Se₃₆", "nominal_atomic_percent": {"As": 23.0, "Se": 36.0, "Te": 41.0}, "how_its_cells_were_made": "A learned potential (a NEP) cooled 6 melts of about 100 atoms (starting temperature 1200 K) at 0.7 K/ps, under 0.3 GPa, and another, PET-MAD, annealed them. VASP, in r²SCAN+rVV10 without spin, then relaxed each glass's atoms and volume at 0 K. The melts were cooled under a load, which was chosen to bring six trial glasses near their measured densities. So fast a quench leaves more disorder than a real glass has, and the composition may really crystallise or unmix.", "cell": "Number 5 of 6. One cell's values scatter about the glass's.", "atoms_in_the_cell": {"As": 22, "Se": 35, "Te": 40}, "structure": {"method": "A learned potential's quench, last relaxed in r²SCAN+rVV10 by our DFT code.", "cubic_cell_side_angstrom": 14.61, "positions_angstrom": {"As": [[0.54, 2.65, 0.49], [8.3, 7.96, 9.45], [3.15, 13.11, 4.35], [8.2, 4.59, 7.65], [1.86, 1.93, 5.12], [11.18, 5.76, 0.0], [1.23, 4.85, 7.9], [7.47, 10.51, 7.04], [1.23, 13.62, 10.24], [10.98, 7.76, 11.73], [13.73, 0.01, 13.3], [6.55, 13.37, 5.41], [1.2, 6.7, 11.36], [2.31, 10.37, 0.53], [5.41, 6.82, 11.86], [8.42, 8.92, 0.37], [3.44, 1.42, 8.72], [13.42, 11.18, 1.49], [6.0, 9.56, 14.47], [10.5, 9.35, 3.76], [1.98, 13.84, 1.33], [6.72, 4.65, 14.14]], "Se": [[12.92, 4.71, 1.41], [10.26, 3.49, 14.31], [4.19, 13.04, 2.16], [4.31, 3.67, 9.17], [0.8, 8.9, 13.83], [13.21, 11.44, 12.05], [0.96, 10.54, 2.49], [6.01, 10.24, 12.16], [7.07, 8.96, 5.18], [6.83, 6.53, 8.12], [13.56, 14.47, 9.82], [1.14, 3.65, 3.76], [2.71, 7.93, 6.54], [9.46, 9.31, 7.81], [2.05, 13.51, 8.01], [4.71, 7.57, 14.07], [3.94, 11.0, 5.16], [5.04, 4.48, 12.39], [1.91, 12.46, 13.95], [7.56, 7.38, 2.03], [8.5, 3.67, 12.73], [2.3, 1.11, 10.86], [11.39, 14.16, 12.83], [10.23, 6.47, 9.82], [8.27, 12.65, 13.96], [4.52, 0.05, 5.6], [12.72, 12.31, 3.52], [7.61, 0.15, 7.07], [2.6, 1.26, 0.17], [1.56, 7.25, 4.61], [9.86, 14.39, 9.85], [0.37, 0.05, 4.65], [5.95, 9.76, 8.69], [13.95, 2.39, 13.01], [12.49, 6.07, 12.58]], "Te": [[9.31, 5.48, 2.68], [13.39, 0.12, 1.34], [13.3, 5.71, 8.07], [3.44, 7.43, 10.19], [11.7, 10.76, 10.17], [3.27, 7.62, 2.73], [4.26, 12.09, 8.89], [0.33, 6.33, 1.44], [8.77, 7.16, 13.07], [14.28, 8.13, 9.71], [6.84, 10.68, 3.31], [7.57, 3.01, 9.66], [5.72, 14.35, 9.81], [2.09, 10.38, 6.89], [7.31, 0.03, 3.14], [7.99, 0.47, 13.08], [12.5, 10.3, 5.19], [0.86, 10.18, 11.59], [12.67, 0.4, 5.74], [8.38, 11.11, 11.9], [12.6, 7.1, 5.67], [6.63, 3.53, 5.75], [10.26, 2.29, 9.79], [12.01, 8.93, 1.66], [12.9, 12.54, 8.29], [6.32, 2.59, 1.09], [10.89, 13.44, 0.67], [12.03, 3.06, 5.4], [3.99, 3.41, 2.51], [9.94, 13.52, 7.47], [10.0, 6.07, 5.29], [0.71, 4.32, 10.42], [0.78, 2.3, 7.57], [5.3, 0.49, 12.51], [4.23, 4.62, 6.71], [1.76, 4.84, 14.2], [5.03, 5.66, 3.75], [9.07, 1.49, 4.74], [9.4, 11.78, 3.4], [10.84, 2.69, 2.92]]}}, "density": {"method": "The volume that VASP's r²SCAN+rVV10 gave after the learned potential's quench.", "known_error": "It was about 4% under the measured density in 32 chalcogenide glasses and films.", "g_per_cm3": 5.07}, "thermal_conductivity": {"method": "Calculated by the harmonic theory of Allen and Feldman, in r²SCAN+rVV10 without spin, by our plane-wave PAW DFT code. That relaxed the cell's atoms again at its volume, to 0.003 eV/Å, and found its force constants by perturbation theory, at 300 eV and Γ. They were interpolated to 4×4×4 wavevectors, with the long-ranged forces of the Born charges. A mode's diffusivity sums its couplings to the others by the heat flux, and we gave that sum's delta function a Gaussian's standard deviation of 0.31 meV, which is four spacings of the lower half of the modes. The modes have Bose–Einstein statistics, and the structure is frozen at every temperature. Anharmonicity, the long free paths of sound waves, any electrons' heat and a film's interfaces are left out.", "known_error": "It usually reads low, and it failed its check on changes. For about 35 chalcogenide glasses and films at room temperature, it gave a median of about 0.75 of the measured value, and 0.6 to 1.15 for eight in ten. Most bulk selenides read about 0.7, as did Ge₂Sb₂Te₅, the best-measured film, while one laboratory's films and two Te-rich glasses mostly read high. It followed the changes among bulk Ge–Ga–Se glasses, but among like tellurides it did worse than assuming none. Other temperatures are unchecked, and many such glasses soften or crystallise below 600 K.", "cautions": ["Some of these results are doubtful; see the notes after them."], "at_300_k_w_per_m_k": 0.146, "along_x_y_and_z_at_300_k_w_per_m_k": [0.145, 0.156, 0.135], "by_temperature_w_per_m_k": {"100 K": 0.137, "150 K": 0.142, "200 K": 0.144, "250 K": 0.145, "300 K": 0.146, "400 K": 0.146, "500 K": 0.146, "600 K": 0.146}, "notes_on_the_results": {"cautions": ["In this cell, some interpolated modes away from Γ are imaginary, and are left out."]}}, "dielectric_response": {"method": "Perturbation theory in r²SCAN+rVV10 by our DFT code, on one shifted k-point, with the ions' part from the harmonic modes at Γ. One soft mode can dominate that part in a cell.", "known_error": "These weren't checked against measurements, and defect levels in a quenched cell's gap can inflate them. In 99 chalcogenide cells the electronic constant was a median 6% above that of a method in VASP, and the static one 9%. In this cell, the program warned that the k-points may be too few for this response.", "electronic_dielectric_constant": 13.7, "static_dielectric_constant": 28.9, "mean_born_charges_e": {"As": 1.85, "Se": -1.3, "Te": 0.12}}, "run_times": ["r²SCAN+rVV10 relaxation, perturbation theory with a field and Allen–Feldman sums in our DFT code (97 atoms): 986 s on 16 vCPUs (AMD EPYC)."]}